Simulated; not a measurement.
{"material": "P-3m1 NiTe₂(0001) on P4/nmm Ta₂Se(001)", "family": "joints between two conductors", "design": {"substrate": "Ta2Se", "film": "NiTe2", "fit": 1}, "method": "One abrupt interface between two stoichiometric slabs in vacuum, at 0 K, with the film strained to the substrate. Indices are on the axes of each space group's standard setting. Each crystal was relaxed beforehand in r²SCAN+rVV10 in VASP. The learned potential PET-MAD ranked its faces and endings, and with D3 chose the arrangement, and but for magnetic metals and some other magnets set the film's thinning and inner displacements and each slab's far face, which DFT holds as they are. r²SCAN+rVV10 in our DFT code (PAW, 480 eV, dipole correction) relaxed up to 6 Å on each side of the interface, and the same atoms of each slab alone, for up to three pairs of endings. The values are those of the pair with the highest work of separation less the cost of its two cuts, which is the potential's less what the bare slabs gain in DFT.", "check_against_measurements": {"summary": "The works were compared with published values for 30 pairs. The 6 pairs of solid elements, whose values rest on estimated surface energies, were 0.27 J/m² off (root mean square), but the 24 of a metal on a carbide, nitride or boride, mostly measured as liquid drops and then raised by 28% (the median by which the solid metals' calculated surface energies exceed their liquids' measured surface tensions), were 1.3 J/m² too high on average, and their differences hardly beat predicting none (1.15 against 1.26 J/m²). The work functions of 41 faces, nearly all of elements, were 0.31 eV off, and 0.11 eV too low on average. Works between other compounds, and the distance, are unchecked. About a fifth of the library was added after this comparison: most of its magnets, ordered alloys and semimetals, every crystal of over 24 atoms, and those with Pr, Nd or a noble gas.", "properties": {"work of separation": {"bar": "missed, with an error in a change of 1.18 J/m², against a bar of 0.45 and 1.44 for predicting no change", "least_change_taken_as_resolved": "1.45 J/m²"}, "contact potential": {"bar": "missed, with an error in a change of 0.41 eV, against a bar of 0.30 and 0.82 for predicting no change", "least_change_taken_as_resolved": "0.45 eV"}}}, "warnings": ["Nothing tests how far the two crystals would react in time, or whether this interface could be grown. Other faces, endings or oxygen contents can give very different values."], "substrate": {"formula": "Ta2Se", "space_group": "P4/nmm", "lattice_lengths_A": [3.366, 3.366, 9.98], "face": "(001)", "cells_in_the_ending": 1, "outer_planes_before_relaxing": "Se, Ta at 1.2 Å, Ta at 2.8 Å", "on_the_relaxed_bare_face": "each element's outermost atom lies at a depth of 0.0 Å for Se and 1.2 Å for Ta", "bare_work_function_eV": 3.74}, "film": {"formula": "NiTe2", "space_group": "P-3m1", "lattice_lengths_A": [3.849, 3.849, 5.288], "face": "(0001)", "cells_in_the_ending": 1, "outer_planes_before_relaxing": "Te, Ni at 1.3 Å, Te at 2.6 Å", "on_the_relaxed_bare_face": "each element's outermost atom lies at a depth of 0.0 Å for Te and 1.3 Å for Ni", "note": "The lattice lengths are the unstrained crystal's, and the bare levels the strained film's.", "bare_work_function_eV": 4.68}, "fit": "7 cells of NiTe₂(0001) on 8 of Ta₂Se(001), with [1-100] along [100], in 90.7 Å² and 159 atoms; the film is strained by +1.0% and +0.0% in the plane and −0.6% along its normal", "values": {"work_of_separation_J_per_m2": 0.51, "shortest_distance_across_A": 3.53, "contact_potential_eV": 0.94}, "standard_errors": {}, "definitions": {"work_of_separation_J_per_m2": "The energy to part the interface into two relaxed slabs, with the film still strained.", "shortest_distance_across_A": "The shortest distance between an atom of the substrate and one of the film.", "contact_potential_eV": "The film's work function less the substrate's, on the bare faces that join."}, "search": ["the learned potential PET-MAD, with D3's dispersion, relaxed 32 placings, and has a work of separation of 0.52 J/m² for this one", "Ta₂Se ends, before relaxing and in one cell of its face, in Se, Ta at 1.2 Å, Ta at 2.8 Å", "NiTe₂ ends, before relaxing and in one cell of its face, in Te, Ni at 1.3 Å, Te at 2.6 Å"], "other_endings": [], "bonding": "shortest distance across 3.53 Å (Te–Se, the film's atom first); contacts within 1.17 times their covalent radii and 0.7 Å of both atoms' shortest: none", "structure": {"cell_A": [[-6.733, 0.0, 0.0], [-3.366, -13.466, 0.0], [0.0, 0.0, 48.0]], "symbols": "Se Ta Ta Ta Ta Se Se Ta Ta Ta Ta Se Se Ta Ta Ta Ta Se Se Ta Ta Ta Ta Se Se Ta Ta Ta Ta Se Se Ta Ta Ta Ta Se Se Ta Ta Ta Ta Se Se Ta Ta Ta Ta Se Se Ta Ta Ta Ta Se Se Ta Ta Ta Ta Se Se Ta Ta Ta Ta Se Se Ta Ta Ta Ta Se Se Ta Ta Ta Ta Se Se Ta Ta Ta Ta Se Se Ta Ta Ta Ta Se Se Ta Ta Ta Ta Se Te Ni Te Te Ni Te Te Ni Te Te Ni Te Te Ni Te Te Ni Te Te Ni Te Te Ni Te Te Ni Te Te Ni Te Te Ni Te Te Ni Te Te Ni Te Te Ni Te Te Ni Te Te Ni Te Te Ni Te Te Ni Te Te Ni Te Te Ni Te Te Ni Te", "substrate_atoms": 96, "positions_from_the_learned_potential_A": [[-6.74, -8.41, 7.32], [-5.05, -10.1, 8.53], [-6.73, -8.42, 10.13], [-5.05, -10.1, 11.65], [-6.73, -8.42, 13.28], [-5.05, -10.1, 14.49], [-6.73, -8.42, 17.27], [-5.05, -10.1, 18.48], [-6.73, -8.42, 20.11], [-5.05, -10.1, 21.62], [-6.73, -8.42, 23.24], [-5.05, -10.1, 24.44], [-6.74, -5.05, 7.32], [-5.05, -6.74, 8.53], [-6.73, -5.05, 10.13], [-5.05, -6.73, 11.65], [-6.73, -5.05, 13.28], [-5.05, -6.73, 14.49], [-6.73, -5.05, 17.27], [-5.05, -6.73, 18.48], [-6.73, -5.05, 20.11], [-5.05, -6.73, 21.62], [-6.73, -5.05, 23.24], [-5.05, -6.73, 24.44], [-6.74, -1.68, 7.32], [-5.05, -3.37, 8.53], [-6.73, -1.68, 10.13], [-5.05, -3.37, 11.65], [-6.73, -1.68, 13.28], [-5.05, -3.37, 14.49], [-6.73, -1.68, 17.27], [-5.05, -3.37, 18.48], [-6.73, -1.68, 20.11], [-5.05, -3.37, 21.62], [-6.74, -1.68, 23.24], [-5.05, -3.36, 24.44], [-3.37, -8.41, 7.32], [-8.42, -10.1, 8.53], [-3.37, -8.42, 10.13], [-8.42, -10.1, 11.65], [-3.37, -8.42, 13.28], [-8.42, -10.1, 14.49], [-3.37, -8.42, 17.27], [-8.42, -10.1, 18.48], [-3.37, -8.42, 20.11], [-8.41, -10.1, 21.62], [-3.37, -8.41, 23.24], [-8.41, -10.1, 24.44], [-3.37, -5.05, 7.32], [-1.69, -6.74, 8.53], [-3.37, -5.05, 10.13], [-1.68, -6.73, 11.65], [-3.37, -5.05, 13.28], [-1.68, -6.73, 14.49], [-3.37, -5.05, 17.27], [-1.68, -6.73, 18.48], [-3.37, -5.05, 20.11], [-1.68, -6.73, 21.62], [-3.36, -5.04, 23.24], [-8.41, -6.73, 24.44], [-3.37, -1.68, 7.32], [-1.69, -3.37, 8.53], [-3.37, -1.68, 10.13], [-1.68, -3.37, 11.65], [-3.37, -1.68, 13.28], [-1.68, -3.37, 14.49], [-3.37, -1.68, 17.27], [-1.68, -3.37, 18.48], [-3.37, -1.68, 20.11], [-1.69, -3.37, 21.62], [-3.36, -1.68, 23.24], [-1.68, -3.36, 24.45], [-6.74, -11.78, 7.32], [-1.69, -0.0, 8.53], [-6.73, -11.78, 10.13], [-1.68, 0.0, 11.65], [-6.73, -11.78, 13.28], [-1.68, 0.0, 14.49], [-6.73, -11.78, 17.27], [-1.68, 0.0, 18.48], [-6.73, -11.78, 20.11], [-5.05, -13.46, 21.62], [-6.73, -11.78, 23.24], [-5.05, -13.46, 24.45], [-3.37, -11.78, 7.32], [-5.05, -0.0, 8.53], [-3.37, -11.78, 10.13], [-5.05, 0.0, 11.65], [-3.37, -11.78, 13.28], [-5.05, 0.0, 14.49], [-3.37, -11.78, 17.27], [-5.05, 0.0, 18.48], [-3.37, -11.78, 20.11], [-5.05, -0.0, 21.62], [-3.37, -11.78, 23.24], [-8.41, -13.46, 24.44], [-5.7, -13.17, 40.68], [-4.57, -11.25, 39.37], [-6.81, -11.25, 38.09], [-5.66, -13.17, 35.37], [-4.54, -11.24, 34.08], [-6.78, -11.25, 32.79], [-5.65, -13.17, 30.08], [-4.52, -11.24, 28.79], [-6.75, -11.27, 27.48], [-5.7, -1.63, 40.68], [-7.93, -13.17, 39.37], [-3.44, -13.17, 38.09], [-5.66, -1.63, 35.37], [-7.9, -13.17, 34.08], [-3.41, -13.17, 32.79], [-5.65, -1.63, 30.08], [-7.88, -13.18, 28.79], [-3.38, -13.16, 27.52], [-5.7, -5.48, 40.68], [-4.57, -3.56, 39.37], [-6.81, -3.56, 38.09], [-5.66, -5.47, 35.37], [-4.54, -3.55, 34.08], [-6.78, -3.55, 32.79], [-5.65, -5.48, 30.08], [-4.51, -3.55, 28.8], [-6.75, -3.56, 27.52], [-2.33, -3.55, 40.68], [-1.2, -1.63, 39.37], [-3.44, -1.63, 38.09], [-2.3, -3.55, 35.37], [-1.17, -1.63, 34.08], [-3.41, -1.63, 32.79], [-2.28, -3.56, 30.08], [-1.16, -1.63, 28.79], [-3.39, -1.63, 27.48], [-5.7, -9.33, 40.68], [-4.57, -7.4, 39.37], [-6.81, -7.4, 38.09], [-5.66, -9.32, 35.37], [-4.54, -7.4, 34.08], [-6.78, -7.4, 32.79], [-5.65, -9.33, 30.08], [-4.52, -7.4, 28.79], [-6.75, -7.42, 27.5], [-2.33, -7.4, 40.68], [-7.93, -5.48, 39.37], [-3.44, -5.48, 38.09], [-2.3, -7.4, 35.37], [-7.9, -5.47, 34.08], [-3.41, -5.48, 32.79], [-2.28, -7.41, 30.08], [-7.89, -5.49, 28.79], [-3.39, -5.46, 27.48], [-9.06, -11.25, 40.68], [-7.93, -9.33, 39.37], [-3.44, -9.33, 38.09], [-9.03, -11.25, 35.37], [-7.9, -9.32, 34.08], [-3.41, -9.32, 32.79], [-9.01, -11.25, 30.08], [-7.89, -9.34, 28.79], [-3.39, -9.3, 27.5]], "relaxed_positions_A": [[-6.74, -8.41, 7.32], [-5.05, -10.1, 8.53], [-6.73, -8.42, 10.13], [-5.05, -10.1, 11.65], [-6.73, -8.42, 13.28], [-5.05, -10.1, 14.49], [-6.73, -8.42, 17.27], [-5.05, -10.1, 18.48], [-6.73, -8.42, 20.11], [-5.05, -10.1, 21.63], [-6.73, -8.42, 23.25], [-5.05, -10.1, 24.48], [-6.74, -5.05, 7.32], [-5.05, -6.74, 8.53], [-6.73, -5.05, 10.13], [-5.05, -6.73, 11.65], [-6.73, -5.05, 13.28], [-5.05, -6.73, 14.49], [-6.73, -5.05, 17.27], [-5.05, -6.73, 18.48], [-6.73, -5.05, 20.11], [-5.05, -6.73, 21.63], [-6.74, -5.05, 23.25], [-5.05, -6.73, 24.48], [-6.74, -1.68, 7.32], [-5.05, -3.37, 8.53], [-6.73, -1.68, 10.13], [-5.05, -3.37, 11.65], [-6.73, -1.68, 13.28], [-5.05, -3.37, 14.49], [-6.73, -1.68, 17.27], [-5.05, -3.37, 18.48], [-6.73, -1.68, 20.11], [-5.05, -3.37, 21.63], [-6.74, -1.68, 23.25], [-5.06, -3.37, 24.48], [-3.37, -8.41, 7.32], [-8.42, -10.1, 8.53], [-3.37, -8.42, 10.13], [-8.42, -10.1, 11.65], [-3.37, -8.42, 13.28], [-8.42, -10.1, 14.49], [-3.37, -8.42, 17.27], [-8.42, -10.1, 18.48], [-3.37, -8.42, 20.11], [-8.42, -10.1, 21.63], [-3.37, -8.41, 23.25], [-8.42, -10.1, 24.48], [-3.37, -5.05, 7.32], [-1.69, -6.74, 8.53], [-3.37, -5.05, 10.13], [-1.68, -6.73, 11.65], [-3.37, -5.05, 13.28], [-1.68, -6.73, 14.49], [-3.37, -5.05, 17.27], [-1.68, -6.73, 18.48], [-3.37, -5.05, 20.11], [-1.68, -6.73, 21.63], [-3.36, -5.04, 23.26], [-8.42, -6.73, 24.48], [-3.37, -1.68, 7.32], [-1.69, -3.37, 8.53], [-3.37, -1.68, 10.13], [-1.68, -3.37, 11.65], [-3.37, -1.68, 13.28], [-1.68, -3.37, 14.49], [-3.37, -1.68, 17.27], [-1.68, -3.37, 18.48], [-3.37, -1.68, 20.11], [-1.69, -3.37, 21.63], [-3.36, -1.68, 23.26], [-1.68, -3.37, 24.48], [-6.74, -11.78, 7.32], [-1.69, -0.0, 8.53], [-6.73, -11.78, 10.13], [-1.68, 0.0, 11.65], [-6.73, -11.78, 13.28], [-1.68, 0.0, 14.49], [-6.73, -11.78, 17.27], [-1.68, 0.0, 18.48], [-6.73, -11.78, 20.11], [-5.05, -13.47, 21.63], [-6.73, -11.79, 23.26], [-5.05, -13.46, 24.48], [-3.37, -11.78, 7.32], [-5.05, -0.0, 8.53], [-3.37, -11.78, 10.13], [-5.05, 0.0, 11.65], [-3.37, -11.78, 13.28], [-5.05, 0.0, 14.49], [-3.37, -11.78, 17.27], [-5.05, 0.0, 18.48], [-3.37, -11.78, 20.11], [-5.05, 0.0, 21.63], [-3.37, -11.78, 23.25], [-8.42, -13.46, 24.48], [-5.66, -13.17, 40.68], [-4.53, -11.25, 39.37], [-6.77, -11.25, 38.1], [-5.63, -13.17, 35.37], [-4.5, -11.24, 34.08], [-6.74, -11.24, 32.79], [-5.65, -13.17, 30.14], [-4.52, -11.24, 28.85], [-6.75, -11.28, 27.54], [-5.66, -1.63, 40.68], [-7.9, -13.17, 39.37], [-3.4, -13.17, 38.1], [-5.63, -1.63, 35.37], [-7.87, -13.17, 34.08], [-3.38, -13.17, 32.79], [-5.64, -1.63, 30.14], [-7.87, -13.18, 28.85], [-3.38, -13.17, 27.58], [-5.66, -5.48, 40.68], [-4.53, -3.55, 39.37], [-6.77, -3.55, 38.1], [-5.63, -5.47, 35.37], [-4.5, -3.55, 34.08], [-6.74, -3.55, 32.79], [-5.64, -5.48, 30.14], [-4.51, -3.55, 28.86], [-6.74, -3.57, 27.58], [-2.3, -3.55, 40.68], [-1.17, -1.63, 39.37], [-3.4, -1.63, 38.1], [-2.26, -3.55, 35.37], [-1.14, -1.62, 34.08], [-3.38, -1.63, 32.79], [-2.28, -3.56, 30.14], [-1.15, -1.63, 28.85], [-3.38, -1.64, 27.53], [-5.66, -9.32, 40.68], [-4.53, -7.4, 39.37], [-6.77, -7.4, 38.1], [-5.63, -9.32, 35.37], [-4.5, -7.4, 34.08], [-6.74, -7.4, 32.79], [-5.65, -9.32, 30.14], [-4.51, -7.39, 28.85], [-6.74, -7.43, 27.56], [-2.3, -7.4, 40.68], [-7.9, -5.48, 39.37], [-3.4, -5.48, 38.1], [-2.26, -7.4, 35.37], [-7.87, -5.47, 34.08], [-3.38, -5.47, 32.79], [-2.28, -7.41, 30.14], [-7.88, -5.49, 28.85], [-3.38, -5.46, 27.54], [-9.03, -11.25, 40.68], [-7.9, -9.33, 39.37], [-3.4, -9.33, 38.1], [-8.99, -11.24, 35.37], [-7.87, -9.32, 34.08], [-3.38, -9.32, 32.79], [-9.01, -11.25, 30.14], [-7.88, -9.34, 28.85], [-3.38, -9.3, 27.56]], "largest_force_eV_per_A": 0.036}, "run_times": ["structure search with the learned potential PET-MAD and D3 (159 atoms): 238 s on 16 vCPUs (AMD EPYC).", "r²SCAN+rVV10 relaxation of a slab in our DFT code, 3 runs (63 to 159 atoms): 65 to 2,053 s each on 16 vCPUs (Intel Xeon).", "r²SCAN+rVV10 single point of a slab in our DFT code (159 atoms): 327 s on 60 vCPUs (Intel Xeon).", "r²SCAN+rVV10 single point of a slab in our DFT code, 2 runs (63 to 96 atoms): 106 to 138 s each on 16 vCPUs (Intel Xeon)."]}